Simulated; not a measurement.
{"subject": "GaSb with Be on 3.12% of the Ga sites (5.5×10²⁰ cm⁻³)", "series": ["Dopants on 3.12% of the Ga sites of GaSb (5.5×10²⁰ cm⁻³)", "Be on Ga in GaSb"], "host": {"name": "GaSb", "space_group": "F-43m", "conventional_vectors_ang": {"a": [0.0, 0.0, -6.105], "b": [0.0, 6.105, 0.0], "c": [6.105, 0.0, 0.0]}, "about": "Its lattice was relaxed beforehand in our DFT code, with r²SCAN+rVV10.", "conduction_edge_at": "Γ", "valence_edge_at": "Γ"}, "cell": {"about": "One neutral dopant in a periodic cell with the undoped lattice, so the dopants form an ordered array, all of them substitutional, with no pairs, clusters or compensating defects. It doesn't show whether so much can be dissolved, or how much of it would be active in a real sample. In particular, one neutral dopant can't form a negative DX centre by taking another's electron.", "formula": "Ga31Sb32Be", "nearest_dopants_apart_ang": 12.2, "vectors_ang": [[12.209, 0.0, 0.0], [0.0, 12.209, 0.0], [0.0, 0.0, 12.209]]}, "structure": {"method": "r²SCAN in VASP 6.6.1 (our patched build), on a k-mesh of 3×3×3, through Γ, with our own optimiser. PBEsol first relaxed 6 starts with no symmetry in a cell of 64 atoms: the dopant on its site, with its neighbours moved out or in, with a bond broken in either of two ways, and shaken. r²SCAN then relaxed the lowest few there, each with the symmetry that it nearly had, and the best once more with no symmetry and a bond stretched. A form with less symmetry is taken only if it's lower by about 0.03 eV. In r²SCAN, a dopant whose valence differs from the replaced atom's began with a moment, and unless one is given lost it, or was lower without it. A hybrid's own relaxation, which wasn't run, might trap a carrier that this leaves free.", "site": "Ga site, beside 4 Sb", "point_group": "-43m", "keeps_the_site's_symmetry": true, "dopant's_move_ang": 0.0, "bonds_ang": ["Sb 2.471", "Sb 2.471", "Sb 2.471", "Sb 2.471"], "the_replaced_atom's_bonds_ang": ["Sb 2.643", "Sb 2.643", "Sb 2.643", "Sb 2.643"], "atoms_near_the_dopant_ang": ["Be 0.000 0.000 0.000", "Sb 1.427 -1.427 -1.427", "Sb 1.427 1.427 1.427", "Sb -1.427 -1.427 1.427", "Sb -1.427 1.427 -1.427"]}, "lattice_strain": {"method": "r²SCAN in VASP 6.6.1 (our patched build): the doped cell's stress, less the undoped cell's and corrected for the plane waves' cutoff and the forces left on its atoms, over the host's stiffness. This is the strain that would free the cell, to first order, averaged over the dopant's orientations. It includes the free carriers' own effect. The bands below are at the undoped lattice, and the gap's further change is the undoped host's under this strain, in r²SCAN.", "known_error": "Against measured lattices, for 17 dopants in Si, Ge, diamond, GaAs, GaSb and two oxides, the median error in the strain over the dopants' density was 0.25 Å³, or 9%, with every sign right, which passed our check. In those oxides, Nb's in SrTiO₃ was 1% too large, and Sn's in In₂O₃ 37% too small. It has no layered host.", "mean_linear_strain_percent": -0.285, "linear_strain_over_the_dopants'_density_ang3": -5.18, "gap's_further_change_eV": 0.065}, "bands": {"method": "Each method is a self-consistent run in VASP 6.6.1 (our patched build) on the structure above, with a Gaussian smearing of 0.08 eV and no spin–orbit coupling. Our own script unfolds its orbitals by projecting them on the host's Bloch states. A doped cell's band edge is where most of the weight of the host's edge state has gone, so the dopant's own states may lie in the gap beyond it. Where the dopant splits degenerate states, an edge or valley is the mean of those that fold onto one k-point of the cell. Changes are from the same cell with no dopant, and an edge's own shift is against the mean potential at the cores of the host's atoms beyond the dopant's neighbours. A share on an atom is that of the weight within all the atoms' spheres. Carriers count as free where over half of their orbital (or 35%, if that gives a whole number of them) lies on the host's few states nearest the edge, or nearly all on its nearest dozen, and the edge itself holds some. Two filled orbitals that share one such state evenly count as one. The plane waves reach 430 eV, with the PAW files Be_GW, Ga_d_GW and Sb_GW. The undoped host's Fermi surface for that many carriers comes from fine k-meshes of its primitive cell, in the same method, at 0 K, and gives the rigid bands' values. The unfolded band's shift and slope at 4 pairs of k-points then give the values with the dopant, and those with the same carriers in a uniform background in its place. Those points lie away from the array's Bragg planes, on HSE06's surface for the nearest of 0.5, 1, 2 or 3 carriers in the cell. An ordered array also slows an orbital just by mixing in the host's states that it folds nearby, as a random alloy wouldn't. So the slope is divided by that which the same mixture of up to 14 of the nearest would have in the rigid bands. The Fermi level and the edges keep the array's repulsion between those states, except among nearly level ones, whose mean is taken. The optical mass is ne²/ε₀ωp², with ωp unscreened, so a measured plasma edge lies lower by about √ε∞. It has no enhancement by phonons. None of these functionals has the carriers' dynamical screening, which narrows a real doped crystal's gap, and only the hybrid has part of their exchange. The absorption edge is the lowest vertical transition that the carriers don't block, whether or not it's allowed, with no excitons or band tails. The band that holds no carriers is taken to shift as its edge does. The array folds host states near the valence edge onto each other, and the dopant's self-consistent potential mixes them. The scattering potential is the root-mean-square matrix element between those that first become nearly level, about 0.30 eV from the edge and 0.52 Å⁻¹ apart, times the cell's volume. Where a second band is nearly level at the same wavevector, the mean includes the element with it too, which may be zero by symmetry. In the Born approximation the rate of scattering between them goes as its square. It isn't a mobility, and says nothing of scattering between other states. It's left out where the dopant mixes them strongly with further levels.", "known_error": "The masses missed our check against measured plasma energies: for 10 pairs of host and dopant, HSE06's median error was 32%, and the meta-GGAs' 19 to 34%. In HSE06, Mo in In₂O₃ got no mass, and counts as a miss. P in Ge was within 1%, Sn in In₂O₃ about 10% too light, C in GaAs 45% too heavy, and Nb in SrTiO₃ 65% too light. Two labs' masses for Al in ZnO themselves differ by a factor of 1.8. The rise of the absorption edge, or of the Fermi level over the valence edge, missed our check: for 10 donors in oxides and GaN, HSE06's was always above the measured one, by a median of 0.24 eV, or 82%, and the meta-GGAs' by 0.23 to 0.29 eV. It had the right order in 39 of the 41 pairs of one lab's samples that differ by over 0.05 eV. The gap's narrowing by carriers missed our check: for Si in β-Ga₂O₃ and Zn in GaAs, HSE06 gave only about 12% of that inferred from measurements, and the meta-GGAs about 5%. In our tests on F in ZnO and Al in Si, a cutoff of 620 eV with finer grids moved the meta-GGAs' change of gap, Fermi level and mass by at most 1%. For Al in 54 atoms of Si, a finer k-mesh moved HSE06's by 3%, 1% and under 1%. The array's shape matters. For 147 dopants in two shapes of cell, scaled to one concentration, r²SCAN's change of gap differed by a median of 0.012 eV (28% of it), and for one in ten by over 0.04 eV, or more than its own size. Between two shapes of cell, for 120 donors and acceptors in r²SCAN, the dopant's effect on the Fermi level differed by a median of 0.006 eV (2% of its depth), and for one in ten by over 0.04 eV (9%). Its effect on the mass differed by under 4% of the mass for nine in ten. ", "r²SCAN, a meta-GGA": {"k_mesh": "5×5×5, through Γ", "spin": "It was run without spin.", "outcome": "Each dopant gives 1 free hole to the host's valence band, or 5.5×10²⁰ cm⁻³.", "gap_change_eV": 0.04, "conduction_edge": {"shift_eV": 0.081, "weight_kept_percent": 98, "on_the_dopant_percent": 0.4}, "valence_edge": {"shift_eV": 0.041, "weight_kept_percent": 99, "on_the_dopant_percent": 0.5}, "next_valleys": [{"band": "conduction", "at": "L", "from_the_edge_when_undoped_eV": 0.194, "change_eV": -0.037}, {"band": "conduction", "at": "0.81 of the way from Γ to X", "from_the_edge_when_undoped_eV": 0.557, "change_eV": -0.049}], "free_holes": {"with_the_dopant": {"fermi_level_below_the_valence_edge_eV": 0.25, "fermi_level_below_the_conduction_edge_eV": 0.796, "absorption_edge's_rise_eV": 0.497, "optical_mass_in_electron_masses": 0.317, "unscreened_plasma_energy_eV": 1.55}, "undoped_in_a_uniform_background": {"gap_change_eV": 0.001, "fermi_level_below_the_valence_edge_eV": 0.253, "absorption_edge's_rise_eV": 0.461, "optical_mass_in_electron_masses": 0.314, "unscreened_plasma_energy_eV": 1.55}, "undoped_with_rigid_bands": {"fermi_level_below_the_valence_edge_eV": 0.254, "absorption_edge's_rise_eV": 0.461, "optical_mass_in_electron_masses": 0.313, "unscreened_plasma_energy_eV": 1.56, "states_at_the_fermi_level_per_eV_cm3": 3.4e+21}, "rigid_bands'_change_with_spin_orbit_coupling": {"fermi_level's_depth_eV": 0.173, "optical_mass_percent": 29}}, "band_at_the_fermi_surface": {"slope_over_the_undoped_band's": 0.99, "at_each_pair_of_k_points": [0.99, 0.99, 0.99, 0.99], "with_only_the_seven_nearest_put_down_to_the_array": 0.99, "with_the_array's_own_slowing": 0.99, "weight_kept_percent": 99, "on_the_dopant_percent": 0.6, "mostly_in_its_shell": "p", "on_the_replaced_atom_when_undoped_percent": 0.7}, "scattering_potential_for_holes_eV_ang3": 24.0}, "TASK, a meta-GGA made for band gaps": {"k_mesh": "5×5×5, through Γ", "spin": "It was run without spin.", "outcome": "Each dopant gives 1 free hole to the host's valence band, or 5.5×10²⁰ cm⁻³.", "gap_change_eV": 0.043, "conduction_edge": {"shift_eV": 0.093, "weight_kept_percent": 98, "on_the_dopant_percent": 0.4}, "valence_edge": {"shift_eV": 0.05, "weight_kept_percent": 99, "on_the_dopant_percent": 0.4}, "next_valleys": [{"band": "conduction", "at": "L", "from_the_edge_when_undoped_eV": 0.225, "change_eV": -0.043}, {"band": "conduction", "at": "0.81 of the way from Γ to X", "from_the_edge_when_undoped_eV": 0.684, "change_eV": -0.061}], "free_holes": {"with_the_dopant": {"fermi_level_below_the_valence_edge_eV": 0.268, "fermi_level_below_the_conduction_edge_eV": 1.203, "absorption_edge's_rise_eV": 0.514, "optical_mass_in_electron_masses": 0.304, "unscreened_plasma_energy_eV": 1.58}, "undoped_in_a_uniform_background": {"gap_change_eV": 0.001, "fermi_level_below_the_valence_edge_eV": 0.272, "absorption_edge's_rise_eV": 0.476, "optical_mass_in_electron_masses": 0.301, "unscreened_plasma_energy_eV": 1.59}, "undoped_with_rigid_bands": {"fermi_level_below_the_valence_edge_eV": 0.272, "absorption_edge's_rise_eV": 0.476, "optical_mass_in_electron_masses": 0.3, "unscreened_plasma_energy_eV": 1.59, "states_at_the_fermi_level_per_eV_cm3": 3.2e+21}}, "band_at_the_fermi_surface": {"slope_over_the_undoped_band's": 0.99, "at_each_pair_of_k_points": [0.99, 0.99, 0.99, 0.99], "with_only_the_seven_nearest_put_down_to_the_array": 0.99, "with_the_array's_own_slowing": 0.99, "weight_kept_percent": 99, "on_the_dopant_percent": 0.5, "mostly_in_its_shell": "p", "on_the_replaced_atom_when_undoped_percent": 0.7}, "scattering_potential_for_holes_eV_ang3": 26.0}, "LAK, a meta-GGA made for gaps and bonding": {"k_mesh": "5×5×5, through Γ", "spin": "It was run without spin.", "outcome": "Each dopant gives 1 free hole to the host's valence band, or 5.5×10²⁰ cm⁻³.", "gap_change_eV": 0.025, "conduction_edge": {"shift_eV": 0.071, "weight_kept_percent": 98, "on_the_dopant_percent": 0.4, "split_between": [{"shift_eV": 0.057, "weight_percent": 90}, {"shift_eV": 0.25, "weight_percent": 7}]}, "valence_edge": {"shift_eV": 0.046, "weight_kept_percent": 99, "on_the_dopant_percent": 0.5}, "next_valleys": [{"band": "conduction", "at": "L", "from_the_edge_when_undoped_eV": 0.126, "change_eV": -0.03}, {"band": "conduction", "at": "0.81 of the way from Γ to X", "from_the_edge_when_undoped_eV": 0.455, "change_eV": -0.037}], "free_holes": {"with_the_dopant": {"fermi_level_below_the_valence_edge_eV": 0.252, "fermi_level_below_the_conduction_edge_eV": 1.039, "absorption_edge's_rise_eV": 0.475, "optical_mass_in_electron_masses": 0.322, "unscreened_plasma_energy_eV": 1.54}, "undoped_in_a_uniform_background": {"gap_change_eV": -0.005, "fermi_level_below_the_valence_edge_eV": 0.254, "absorption_edge's_rise_eV": 0.447, "optical_mass_in_electron_masses": 0.319, "unscreened_plasma_energy_eV": 1.54}, "undoped_with_rigid_bands": {"fermi_level_below_the_valence_edge_eV": 0.255, "absorption_edge's_rise_eV": 0.453, "optical_mass_in_electron_masses": 0.318, "unscreened_plasma_energy_eV": 1.54, "states_at_the_fermi_level_per_eV_cm3": 3.4e+21}}, "band_at_the_fermi_surface": {"slope_over_the_undoped_band's": 0.99, "at_each_pair_of_k_points": [0.99, 0.99, 0.99, 0.99], "with_only_the_seven_nearest_put_down_to_the_array": 0.99, "with_the_array's_own_slowing": 0.99, "weight_kept_percent": 99, "on_the_dopant_percent": 0.6, "mostly_in_its_shell": "p", "on_the_replaced_atom_when_undoped_percent": 0.8}, "scattering_potential_for_holes_eV_ang3": 25.0}, "no_result": {"HSE06": "It wasn't run in this cell."}}, "run_times": ["PBEsol relaxation of a doped cell in VASP, 6 runs (64 atoms): 140 to 360 s each on 16 vCPUs (AMD EPYC).", "r²SCAN relaxation of a doped cell in VASP, 2 runs (64 atoms): 1,049 to 6,056 s each on 32 vCPUs (AMD EPYC, Intel Xeon).", "r²SCAN bands of the doped cell in VASP (64 atoms): 1,957 s on 32 vCPUs (AMD EPYC).", "r²SCAN stress of the doped cell in VASP (64 atoms): 1,570 s on 32 vCPUs (Intel Xeon).", "r²SCAN stress of the undoped cell in VASP (64 atoms): 1,330 s on 32 vCPUs (Intel Xeon).", "r²SCAN bands of the undoped cell in VASP (64 atoms): 1,388 s on 32 vCPUs (AMD EPYC).", "r²SCAN bands of the undoped cell with carriers in a uniform background in VASP (64 atoms): 1,284 s on 32 vCPUs (AMD EPYC).", "TASK bands of the doped cell in VASP (64 atoms): 1,417 s on 32 vCPUs (AMD EPYC).", "TASK bands of the undoped cell in VASP (64 atoms): 1,499 s on 32 vCPUs (AMD EPYC).", "TASK bands of the undoped cell with carriers in a uniform background in VASP (64 atoms): 1,447 s on 32 vCPUs (AMD EPYC).", "LAK bands of the doped cell in VASP (64 atoms): 1,298 s on 32 vCPUs (Intel Xeon).", "LAK bands of the undoped cell in VASP (64 atoms): 1,318 s on 32 vCPUs (Intel Xeon).", "LAK bands of the undoped cell with carriers in a uniform background in VASP (64 atoms): 1,091 s on 32 vCPUs (AMD EPYC)."]}